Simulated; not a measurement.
{"formula": "BiCrO4", "space_group": "Cmmm", "property": "altermagnetism and spin splitting", "method": {"name": "r²SCAN+U (U = 1 eV on Cr)", "program": "dft", "known_error": "Its classing of a given order agreed with a second analysis for all 137 antiferromagnets in our tests, so it is as sure as the calculated order and structure."}, "notes": ["The values leave out spin–orbit coupling.", "The remaining notes are on the crystal's structure and ground state.", "In our tests on oxides, the gap in r²SCAN with a U missed measured ones by 0.5 eV on average, and was about as often too wide as too narrow.", "r²SCAN+U can choose the wrong magnetic order, or give one to a crystal that really has none."], "caution": "The crystal's structure or ground state is in some doubt; see the notes after the results.", "values": {"is_altermagnet": false, "largest_spin_moment_within_a_sphere_μB": 2.41}, "structure": {"cell": {"a": 6.545, "b": 6.675, "c": 3.232}, "sites": [["Bi", "2a", 0, 0, 0], ["Cr", "2c", 0.5, 0, 0.5], ["O", "4g", 0.3169, 0, 0], ["O", "4j", 0, 0.2044, 0.5]], "relaxed_in": "r²SCAN+U (U = 1 eV on Cr)", "starting_structure": "a calculated one from the Open Quantum Materials Database"}, "ground_state": {"method": "r²SCAN+U", "program": "dft", "energy_above_hull_meV_per_atom": 145, "magnetic_order": "antiferromagnetic"}, "notes_on_the_results": {"notes": ["In the calculated order, spins are parallel out to 3.23 Å, and opposed in half of the Cr–Cr pairs at 4.67 Å and in half at 5.68 Å. The real crystal's pattern can be another.", "It isn't an altermagnet, since a translation takes one spin's atoms to the other's, which makes the two spins' bands the same at every k-point. None of the orders that were searched is one.", "The remaining notes are on the crystal's structure and ground state.", "Another structure of this formula, one built by analogy with a form of BiVO₄, in space group I4_1/a, lies 83 meV per atom below the crystal.", "In its magnetic order, a distortion shifts atoms by up to 0.01 Å, which is averaged out in the structure that is given."]}}